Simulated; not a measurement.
{"formula": "Th2Ni17", "space_group": "P6_3/mmc", "property": "relaxed structure and formation energy", "method": {"name": "r²SCAN", "program": "our DFT code", "known_error": "On magnetic metals in our tests, it missed measured formation enthalpies by 0.08 eV per atom and volumes by 2% on average. Its competing phases and elements may have used any of our builds. Put on one zero, their energies agreed within 0.13 meV per atom in nine of ten, but about one magnetic run in fifty ended in another state."}, "notes": ["A learned potential took the relaxation's first steps, and DFT finished it. No distortion of lower symmetry was looked for, except any that an order of spins or orbitals brings, so the crystal may be unstable against one.", "The values with spin–orbit coupling rest on a further run, with no atom moved and the spins started along c. All the others leave it out. In our tests on ThN and ThTe, the coupling raised the formation energy by 0.01 eV per atom in our DFT code, but by 0.06 and 0.03 in VASP.", "The hull is built from a list of measured and predicted phases of these elements, in the same method. Most of those were relaxed by a learned potential and then loosely by DFT, which in a few left the potential's cell as it was.", "In our tests the cohesive energies of 22 transition metals missed by 0.4 eV per atom on average, and a compound carries its elements' errors in proportion.", "In our tests the cohesive energies of Th to Cm missed by up to 1 eV per atom.", "The states at the Fermi level are averaged over about 0.1 eV.", "A label such as Th1 counts that element's sites, in the structure's order.", "The formation energy is relative to fcc Th and ferromagnetic fcc Ni.", "Thorium has no stable isotope, so this crystal is radioactive.", "r²SCAN can give a metal moments that are too large, or that the real one lacks, and can choose the wrong order."], "values": {"formation_energy_eV_per_atom": -0.209, "energy_above_hull_meV_per_atom": 20, "cohesive_energy_eV_per_atom": 5.0, "band_gap_eV": 0.0, "states_at_fermi_level_per_eV_per_atom": 1.11, "unenhanced_sommerfeld_coefficient_mJ_per_K2_per_mol_of_atoms": 2.61, "density_g_per_cm3": 10.2, "volume_Å3_per_atom": 12.53, "magnetic_order": "ferromagnetic", "kind_of_order_is_decided_in_this_method": true, "net_moment_μB_per_formula_unit": 7.39, "formation_energy_with_spin_orbit_eV_per_atom": -0.217, "band_gap_with_spin_orbit_eV": 0.0, "states_at_fermi_level_with_spin_orbit_per_eV_per_atom": 1.11, "dimensions_of_bonding": 3, "is_polar": false, "nearest_neighbours_Å": {"Ni–Ni": 2.34, "Th–Ni": 2.82}, "neighbours": {"Th1": "18 Ni (6 at 2.94, 6 at 3.01 and 6 at 3.21 Å) and 2 Th at 3.99 Å", "Th2": "20 Ni at 2.82 to 3.12 Å", "Ni1": "13 Ni at 2.35 to 2.67 Å and 1 Th at 2.82 Å", "Ni2": "10 Ni (4 at 2.37, 4 at 2.41 and 2 at 2.53 Å) and 2 Th at 3.12 Å [icosahedron]", "Ni3": "10 Ni at 2.34 to 2.67 Å and 2 Th at 2.94 and 2.99 Å [distorted icosahedron]", "Ni4": "9 Ni at 2.40 to 2.60 Å and 3 Th (1 at 3.01, 1 at 3.03 and 1 at 3.21 Å)"}, "lowest_mixture_of_other_formulas": [{"formula": "ThNi5", "space_group": "P6/mmm", "share_of_atoms": 0.632, "formation_energy_eV_per_atom": -0.363, "structure_is_from": "the Materials Project"}, {"formula": "Ni", "share_of_atoms": 0.368}], "energy_above_that_mixture_meV_per_atom": 20}, "measured": ["Measured at an unlisted temperature: a = 8.370 Å and c = 8.140 Å (Florio et al., Acta Crystallographica 9, 367, 1956; COD 2310196). The relaxed volume is 3.6% smaller. Only the cell is compared, since that entry's coordinates are uncertain.", "Measured: volume 13.00 Å³/atom (diffraction)."], "structure": {"cell": {"a": 8.296, "c": 7.989}, "sites": [["Th", "2b", 0, 0, 0.25], ["Th", "2c", "1/3", "2/3", 0.25], ["Ni", "4f", "1/3", "2/3", 0.6028], ["Ni", "6g", 0.5, 0, 0], ["Ni", "12j", 0.375, 0.0466, 0.25], ["Ni", "12k", 0.1658, 0.3316, 0.0193]], "relaxed_in": "r²SCAN", "before_relaxation": {"source": "a calculated one from the Materials Project", "space_group": "P6_3/mmc", "cell": {"a": 8.292, "c": 7.99}, "sites": [["Th", "2b", 0, 0, 0.25], ["Th", "2c", "1/3", "2/3", 0.25], ["Ni", "4f", "1/3", "2/3", 0.6032], ["Ni", "6g", 0.5, 0, 0], ["Ni", "12j", 0.3742, 0.0459, 0.25], ["Ni", "12k", 0.1658, 0.3316, 0.0191]]}}, "notes_on_the_results": {"notes": ["Another structure of this formula, one built by analogy in space group R-3m, lies 3 meV per atom above the crystal, which counts as a tie, and has nearly the same volume.", "The relaxed crystal is itself among the listed phases, one from the Materials Project, and the Materials Project or the COD lists a sample in its space group."]}, "run_times": {"relaxation_and_ground_state": ["The learned potential PET-OMat, first guess at the structure, which DFT may not use (38 atoms): 9 s on 4 vCPUs (Intel Xeon).", "Our DFT code, r²SCAN single point (38 atoms, 3×3×3 k-mesh, spin-polarised): 77 s on 4 vCPUs (Intel Xeon).", "Our DFT code, r²SCAN single point, 17 runs: from 20 s (38 atoms, 5×5×5 k-mesh, light settings) to 9.3 min (76 atoms, 75 k-points, spin-polarised, light settings) on 16 vCPUs (Intel Xeon), summing to 31 min.", "Our DFT code, r²SCAN relaxation, 2 runs (spin-polarised): 1.7 min (38 atoms, 5×5×5 k-mesh, 6 steps) and 5.7 min (76 atoms, 75 k-points, 4 steps) on 16 vCPUs (Intel Xeon).", "Our DFT code, r²SCAN single point, with its SCF unconverged (38 atoms, 5×5×5 k-mesh, spin-polarised, light settings): 25 min on 16 vCPUs (Intel Xeon).", "Our DFT code, r²SCAN single point (38 atoms, 5×5×5 k-mesh, spin-polarised, light settings): 26 min on 32 vCPUs (Intel Xeon).", "Our DFT code, r²SCAN single point with band energies (38 atoms, 288 k-points, bands at 68 k-points, spin-polarised): 3.9 min on 16 vCPUs (Intel Xeon).", "Our DFT code, r²SCAN single point with density of states (38 atoms, 4×4×4 k-mesh, 8×8×8 k-mesh for the density of states, spin-polarised): 87 s on 16 vCPUs (Intel Xeon).", "Our DFT code, r²SCAN+SOC single point with density of states (38 atoms, 4×4×4 k-mesh, 8×8×8 k-mesh for the density of states): 7.0 min on 16 vCPUs (Intel Xeon).", "Together these used 34 vCPU-hours."]}}